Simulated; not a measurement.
{"formula": "SrO", "space_group": "Fm-3m", "property": "the elastic constants, and the bulk, shear and Young's moduli", "method": {"name": "small strains, starting from the crystal as relaxed in rev-vdW-DF2", "program": "VASP 6.6.1", "run_in": "rev-vdW-DF2", "as_run": ["VASP strained the relaxed crystal, in rev-vdW-DF2."], "in_general": "The cell is strained slightly along each independent direction, its atoms are relaxed, and the elastic constants are read from the stresses, in the ground state's own method and magnetic order. The moduli are Hill's means for a dense polycrystal at 0 K. They say how a perfect crystal gives at first, and nothing of when it yields or breaks. Our DFT code, VASP or ABINIT gives the forces and stresses, and our own scripts fit the constants to them. Outside our DFT code they also relax the atoms, and they correct VASP's stress for its cutoff."}, "notes": ["VASP strained the relaxed crystal, in rev-vdW-DF2."], "structure": {"cell": {"a": 5.154}, "sites": [["Sr", "4a", 0, 0, 0], ["O", "4b", 0.5, 0.5, 0.5]], "relaxed_in": "rev-vdW-DF2", "starting_structure": "a measured one from the Crystallography Open Database"}, "values": {"bulk_modulus_in_GPa": 92, "shear_modulus_in_GPa": 59, "Young's_modulus_in_GPa": 146}, "notes_on_the_results": {"notes": ["Elastic constants in GPa (atoms relaxed under strains of about 1%): C₁₁ = 183, C₁₂ = 45.9, C₄₄ = 53.8.", "A polycrystal, by Hill's mean: bulk modulus 91.6 GPa, shear modulus 59.3 GPa, Young's modulus 146 GPa, Poisson's ratio 0.23."]}, "run_times": {"this_calculation": ["The learned potential PET-OMat, finite-difference Hessian to precondition DFT's relaxation, 2 runs (2 atoms): 1 s each on 4 vCPUs (AMD EPYC).", "VASP, rev-vdW-DF2 relaxation in a fixed cell for the elastic constants, 2 runs (2 atoms, 8×8×8 k-mesh, 1 step): 23 to 25 s each on 16 vCPUs (AMD EPYC).", "Together these used 13 vCPU-minutes."]}}